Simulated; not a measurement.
{"formula": "Ag6W3O8(TeO3)4", "space_group": "C2/c", "property": "point defect", "of": {"defect": "Nb on W's site", "site": ["W", "8f", 0.1648, 0.3074, 0.344]}, "method": {"name": "HSE06 supercell at one k-point, with the atoms held where r²SCAN left them after a search in PBEsol, and corrected for its size", "program": "VASP 6.6.1, with our DFT code for the band gap and the permittivities, and pydefect 0.10.1 for the correction", "known_error": "Only two deep acceptors' levels were checked, which were 0.06 and 0.13 eV deeper than measured; it binds localised holes less deeply than our study in r²SCAN, by up to 2 eV in the widest gaps."}, "notes": ["Charges from +1 to −1 were calculated, in a supercell of 132 atoms whose images lie 11.7 Å apart. There, at one mean-value k-point, away from Γ, VASP relaxed eleven defect structures with PBEsol, and then, with r²SCAN, the best at each charge that the defect held. A relaxation stops, often at its first step in the second functional, once it is predicted to gain under 4 meV more in the first or 8 meV in the second, and that gain is counted. One that runs out of steps may have up to 50 meV left. The size correction (after Kumagai and Oba) uses a static permittivity of 17 to 28 by axis. Of two sites it is on the one that is lowest at a charge of −1, by 0.38 eV in PBEsol. Its other charges were started only there, and on another site its levels may differ.", "Where Nb has a partly filled d or f shell, its levels are less sure, since its structures and spins come from semilocal functionals, and a hybrid too can misplace such a shell.", "Only the nearest neighbours are listed, so longer bonds may be left out.", "In such a compound of W, HSE06's gap may be too wide as well as too narrow, and the levels' depths err with it.", "The remaining notes are on the crystal's structure and ground state.", "r²SCAN puts Cu's and Ag's filled d levels too high, so such a compound's gap is typically 0.8 to 1.5 eV too narrow, and can close.", "With spin–orbit coupling a gap in r²SCAN is usually too narrow, so it needn't be nearer the real one than the gap without."], "caution": "Some of these results are doubtful; see the notes after them.", "structure": {"cell": {"a": 29.822, "b": 6.733, "c": 9.532, "beta": 91.77}, "sites": [["Ag", "8f", 0.0289, 0.1014, 0.4054], ["Ag", "8f", 0.1062, 0.15, 0.7025], ["Ag", "8f", 0.1846, 0.1819, 0.9814], ["W", "4e", 0, 0.5645, 0.25], ["W", "8f", 0.1648, 0.3074, 0.344], ["Te", "8f", 0.08, 0.3584, 0.037], ["Te", "8f", 0.2293, 0.3687, 0.6455], ["O", "8f", 0.0296, 0.3053, 0.1482], ["O", "8f", 0.0329, 0.2726, 0.6518], ["O", "8f", 0.0463, 0.4968, 0.8893], ["O", "8f", 0.0828, 0.1156, 0.9465], ["O", "8f", 0.1248, 0.1861, 0.2304], ["O", "8f", 0.1473, 0.4392, 0.8369], ["O", "8f", 0.1499, 0.2374, 0.5163], ["O", "8f", 0.2075, 0.367, 0.1743], ["O", "8f", 0.2091, 0.0567, 0.336], ["O", "8f", 0.2278, 0.4119, 0.4474]], "relaxed_in": "r²SCAN", "starting_structure": "a measured one from the Crystallography Open Database"}, "values": {"host_band_gap_eV": 3.89, "stable_charges": [0, -1], "further_charges_may_be_stable": true, "transition_levels": [{"charges": "0/-1", "above_valence_band_eV": 0.62, "below_conduction_band_eV": 3.27}]}, "ground_state": {"method": "r²SCAN", "program": "our DFT code", "energy_above_hull_meV_per_atom": 10, "magnetic_order": "none"}, "notes_on_the_results": {"notes": ["VASP then ran HSE06 on two of the defect's structures and on the perfect cell, with the atoms held. Those are the states that were stable in r²SCAN or might become so, with any other spin that lay lowest in PBEsol but that neither of the two could hold, and the hybrid hasn't tested any other charge. The valence-band top is the perfect cell's highest level, moved by r²SCAN's step from its k-point to the true top, and the gap of 3.9 eV is HSE06's by our DFT code. These values leave out spin–orbit coupling, which narrows the ground state's gap by 0.11 eV.", "As the Fermi level rises through the gap, the defect's charge goes from 0 to −1. (0/−1) lies 0.62 eV above the valence-band top and 3.27 eV below the conduction-band bottom. No positive state was found to be stable in the gap (but no starting structure put a second hole into the first one's distortion).", "Counting from the valence-band top, the study from r²SCAN's energies, in the same gap, has (0/−1) at 1.02 eV. That study's energy at a charge of 0 isn't plain r²SCAN's, whose self-interaction tends to spread a carrier. The trapped hole's energy is taken from its orbital, as calculated in the same structure without that carrier.", "At a charge of −1, it has 5 O at 1.86 to 2.26 Å, where W had 5 O at 1.78 to 2.15 Å. At a charge of 0, with one unpaired electron and 51% of the atoms' spin on one Ag, it has 5 O at 1.86 to 2.24 Å, where W had 5 O at 1.78 to 2.15 Å.", "At a charge of 0, HSE06 leaves a force of 0.7 eV/Å, net of any in the perfect cell, on an atom, so that state might gain up to some tenths of an eV by relaxing. With self-interaction taken out, the study in r²SCAN traps a hole 1.02 eV from the valence-band top, at a charge of 0. Methods can differ by half an eV or more on such a carrier, even on one structure.", "The remaining notes are on the crystal's structure and ground state.", "The ground state's band edges weren't searched for again with spin–orbit coupling, so its gap with that may be too wide."]}, "run_times": {"this_property": ["Our DFT code, r²SCAN single point (66 atoms, 15 k-points): 19 s on 16 vCPUs (AMD EPYC).", "Our DFT code, HSE06 single point with band energies (66 atoms, 6 k-points, bands at 5 k-points): 8.6 min on 32 vCPUs (AMD EPYC).", "Our DFT code, r²SCAN single point with band energies (66 atoms, 25 k-points, bands at 4 k-points): 22 s on 16 vCPUs (AMD EPYC).", "Our DFT code, r²SCAN DFPT Γ-point phonons, permittivity and Born charges with their ground state (66 atoms, 25 k-points, further k-points of its own for the field's response): 34 min on 16 vCPUs (AMD EPYC).", "pydefect, finite-size charge corrections, 20 runs: 2 to 8 s each on 4 vCPUs, summing to 77 s.", "Its runs, timed or not, include those on the perfect crystal, and the semilocal search for the defect's structures."]}}